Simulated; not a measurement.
{"material": "amorphous SiO₂/largely crystalline HfO₂ with an oxide layer of 75% V and 25% Zr", "family": "dipole layers between amorphous silica and largely crystalline hafnia", "design": {"dopant": "Zr", "codopant": "V", "share": 75}, "added_cations_1e14_per_cm2": {"V": 5.44, "Zr": 1.81}, "method": "Learned potentials made this structure. NEP89 quenched the two films, and PET-MAD relaxed them, and then, with every mass set to 25 u, melted the middle of the stack at 5000 K, held it at 3200 K for 4.5 ps, cooled it to 1400 K in 9 ps and then to 100 K, and relaxed it. r²SCAN at 500 eV (PAW, Γ point, dipole correction) then relaxed it for up to 12 steps, towards 0.12 eV/Å. Atoms tagged 0 stayed where the potentials put them, and those tagged 2 moved as one body. The undoped stacks' and crystalline oxides' values were calculated beforehand in the DFT code, with the same PAW files. A threshold shift is the vacuum step of a blank, which is the same stack with a layer of HfO₂, less this stack's.", "check_against_measurements": "This method missed its check: for six elements, differences between mean shifts were 0.32 V off, where 0.25 was allowed and predicting no change gives 0.44. That supports a large change's direction, and not its size. The other quantities are unchecked. No measured shift was compared for V. No measured shift was compared for Zr.", "limits": "There is no silicon channel, gate metal or fixed charge, and the layer was put at the interface by hand. The potentials have no explicit long-range electrostatics. PET-MAD's energies favour large dipoles more than r²SCAN's do, so it probably exaggerates differences between layers. The slab's free faces can set its gap. The melt's height is fixed by an assumed volume for each oxide, which the added thickness mostly repeats.", "note": "This is one small glass. Its step scatters from glass to glass by 0.6 to 1.2 V, depending on the layer, so only the mean of many is a prediction. A state's shares are as the DFT code divides it among the atoms, and another division would give other shares.", "zero_of_the_shifts": "The blank only adds HfO₂ to HfO₂, which should shift nothing, yet its vacuum step lies 0.26 ± 0.05 V from that of the stack with no layer, for an unknown cause. So the zero of these shifts is unsure by about that much, and those from the blank were mostly more negative than the measured ones. This layer's mean shift is negative from the blank and positive from the stack with no layer, so the calculation doesn't show which way it moves a threshold.", "threshold_shift_of_all_cells_V": {"mean": -0.141, "standard_error": 0.065, "cells": 125, "mean_from_the_stack_with_no_layer": 0.126}, "r2SCAN": {"vacuum_step_hafnia_less_silica_eV": -0.532, "slab_gap_eV": 1.793, "highest_filled_state_shares": {"Si": 0.0, "O": 0.95, "Hf": 0.04, "Zr": 0.0, "V": 0.01}, "lowest_empty_state_shares": {"Si": 0.01, "O": 0.27, "Hf": 0.0, "Zr": 0.01, "V": 0.71}, "threshold_shift_V": -0.429, "largest_force_left_eV_per_angstrom": 0.12, "dopants": {"V": {"effective_coordination_number": 3.88, "oxygen_bond_angstrom": 1.716, "share_of_its_oxygens_on_Si": 0.21, "share_of_its_oxygens_on_Hf": 0.54}, "Zr": {"effective_coordination_number": 5.28, "oxygen_bond_angstrom": 2.076, "share_of_its_oxygens_on_Si": 0.4, "share_of_its_oxygens_on_Hf": 0.4}}, "Si_O_Si_bridges": 43, "oxygens_on_one_Si": 10, "O_O_bonds": 0}, "structure_from_the_learned_potentials": {"cell_angstrom": [10.5, 10.5, 30.0], "elements": "Si O Si O O Si Si O Si O O O O Si O Si O O O O Si O Si O O Si Si Si O O O O Si O O Si O O O Si O O O Si O Si O O O O O O O Si Si O O O O O O O Si Si Si O Si O O Si O O Hf Hf Hf Hf Hf O O O Hf Hf O Hf Hf O O O O O O Hf O O O O O O Hf Hf O Hf O O O O O O Hf O O O Hf O Hf O Hf Hf O O O O O Hf O Hf O O O O O Hf Hf O Hf Hf O O O O O O O O Zr O O V V O O O O O O V O O V O O V Zr O O O O O O V O", "tags": "111100101001000000000101111000010101001010100010101100110001111111110011222122222111221121121212111112121112121222121121221212121221122121112122111111111111111111111111111", "positions_angstrom": [[7.226, 4.799, 9.194], [5.573, 3.602, 12.91], [3.276, 1.033, 10.803], [3.286, 7.704, 11.875], [0.617, 8.298, 5.849], [5.634, 7.336, 8.529], [5.736, 4.626, 11.682], [6.863, 6.361, 8.979], [9.149, 10.055, 11.303], [8.092, 10.269, 7.925], [0.619, 5.64, 5.984], [4.907, 7.926, 9.839], [3.835, 1.949, 5.358], [0.667, 4.243, 6.814], [4.625, 6.351, 7.703], [8.202, 0.136, 6.33], [4.425, 3.103, 7.6], [7.179, 9.641, 5.518], [0.771, 4.534, 8.413], [8.822, 2.155, 8.559], [4.677, 1.736, 8.438], [6.106, 4.079, 10.17], [8.435, 2.931, 7.192], [3.197, 1.734, 12.266], [6.768, 3.996, 15.269], [2.926, 6.064, 11.705], [5.401, 3.555, 14.535], [1.352, 7.004, 6.444], [7.817, 1.752, 6.208], [5.42, 7.312, 5.357], [9.778, 3.491, 6.492], [10.414, 9.744, 10.353], [3.579, 0.453, 6.001], [8.5, 3.491, 12.397], [2.006, 3.444, 6.382], [3.69, 8.647, 10.582], [9.753, 10.49, 5.85], [1.272, 7.04, 8.078], [0.676, 8.031, 12.652], [5.799, 8.831, 5.923], [9.502, 1.676, 18.69], [2.869, 7.014, 5.896], [4.277, 4.488, 15.204], [7.788, 0.97, 8.973], [6.238, 1.427, 8.762], [0.658, 9.84, 6.346], [8.582, 4.815, 10.106], [2.009, 0.063, 5.792], [10.423, 6.845, 10.19], [0.725, 9.852, 7.955], [8.005, 0.353, 10.453], [9.522, 0.538, 12.541], [3.978, 0.544, 7.579], [3.627, 3.347, 6.204], [10.034, 7.405, 11.687], [1.91, 0.761, 10.007], [5.976, 8.555, 7.516], [4.214, 4.76, 5.605], [7.401, 4.099, 7.715], [2.123, 5.845, 13.087], [2.346, 8.755, 9.704], [4.102, 10.141, 11.016], [8.446, 4.963, 11.735], [0.973, 5.978, 9.263], [8.053, 4.63, 16.043], [4.348, 5.388, 11.585], [1.217, 9.901, 9.468], [6.987, 5.606, 12.054], [4.566, 9.791, 5.44], [4.319, 6.324, 6.1], [4.074, 2.052, 9.89], [2.182, 5.712, 10.32], [6.794, 4.316, 23.111], [9.381, 2.563, 24.21], [4.131, 9.565, 24.202], [0.014, 6.029, 20.33], [9.383, 9.562, 24.207], [8.234, 0.816, 24.635], [5.385, 6.064, 22.627], [2.663, 6.065, 22.822], [1.547, 4.316, 23.114], [5.181, 6.216, 20.562], [3.032, 4.841, 18.192], [10.304, 2.41, 20.396], [9.38, 6.062, 24.209], [5.425, 4.318, 24.586], [8.694, 6.476, 19.558], [9.462, 8.076, 17.13], [0.174, 7.818, 24.576], [1.213, 9.584, 18.758], [9.168, 0.799, 20.948], [1.547, 7.816, 23.106], [6.497, 9.442, 18.921], [8.233, 4.316, 24.638], [6.537, 7.719, 21.078], [0.174, 4.311, 24.584], [6.201, 5.977, 18.932], [1.436, 4.464, 20.824], [10.475, 9.616, 20.496], [7.822, 0.571, 19.33], [0.06, 0.924, 16.47], [6.796, 7.811, 23.108], [4.883, 1.948, 14.617], [2.66, 2.568, 22.826], [3.9, 0.188, 20.257], [8.703, 1.937, 15.114], [4.055, 7.775, 20.253], [0.136, 2.558, 22.628], [5.463, 2.647, 20.504], [7.915, 6.062, 22.816], [0.823, 6.434, 18.58], [5.382, 2.574, 22.626], [6.798, 0.816, 23.108], [2.66, 9.566, 22.814], [5.291, 9.308, 20.499], [5.423, 0.817, 24.575], [2.991, 5.594, 16.224], [2.444, 0.782, 19.191], [8.234, 7.808, 24.635], [9.367, 4.166, 20.2], [7.91, 2.567, 22.821], [2.984, 7.819, 24.633], [3.842, 2.472, 19.248], [4.131, 2.567, 24.212], [2.659, 0.886, 17.174], [1.545, 0.815, 23.108], [6.88, 2.632, 19.128], [2.984, 0.814, 24.633], [4.417, 9.755, 16.207], [0.133, 9.567, 22.622], [5.425, 7.816, 24.579], [0.886, 7.974, 17.385], [7.717, 4.612, 19.026], [2.983, 4.319, 24.643], [4.132, 6.066, 24.212], [7.782, 7.755, 18.18], [5.383, 9.561, 22.619], [1.451, 2.635, 19.135], [6.435, 0.815, 20.94], [6.589, 4.351, 20.966], [0.14, 6.061, 22.629], [1.256, 0.775, 20.902], [0.174, 0.811, 24.582], [7.907, 9.563, 22.826], [0.532, 4.928, 14.334], [4.031, 4.406, 20.667], [3.184, 7.449, 17.329], [1.564, 0.501, 15.99], [3.55, 1.094, 13.846], [1.578, 4.28, 15.8], [3.923, 7.272, 14.903], [1.516, 9.294, 15.604], [8.49, 3.506, 17.192], [1.343, 6.795, 15.438], [9.58, 5.957, 12.384], [9.864, 2.332, 12.372], [8.89, 9.246, 19.397], [10.46, 2.484, 10.924], [8.864, 1.747, 16.703], [7.843, 5.767, 17.163], [0.499, 3.156, 13.382], [2.746, 3.911, 19.538], [2.223, 8.019, 13.977], [7.665, 0.693, 17.195], [8.798, 8.495, 11.697], [0.769, 7.817, 20.989], [2.09, 1.514, 14.643], [6.142, 7.797, 16.826], [3.438, 9.942, 13.71], [4.553, 8.178, 16.39], [9.2, 5.02, 15.006]]}, "structure_after_r2SCAN": {"cell_angstrom": [10.5, 10.5, 30.0], "elements": "Si O Si O O Si Si O Si O O O O Si O Si O O O O Si O Si O O Si Si Si O O O O Si O O Si O O O Si O O O Si O Si O O O O O O O Si Si O O O O O O O Si Si Si O Si O O Si O O Hf Hf Hf Hf Hf O O O Hf Hf O Hf Hf O O O O O O Hf O O O O O O Hf Hf O Hf O O O O O O Hf O O O Hf O Hf O Hf Hf O O O O O Hf O Hf O O O O O Hf Hf O Hf Hf O O O O O O O O Zr O O V V O O O O O O V O O V O O V Zr O O O O O O V O", "tags": "111100101001000000000101111000010101001010100010101100110001111111110011222122222111221121121212111112121112121222121121221212121221122121112122111111111111111111111111111", "positions_angstrom": [[7.175, 4.783, 9.189], [5.469, 3.238, 12.752], [3.243, 0.931, 10.794], [3.256, 7.537, 11.866], [0.617, 8.298, 5.849], [5.634, 7.336, 8.529], [5.648, 4.403, 11.653], [6.863, 6.361, 8.979], [9.088, 9.9, 11.254], [8.092, 10.269, 7.925], [0.619, 5.64, 5.984], [4.886, 7.878, 9.842], [3.835, 1.949, 5.358], [0.667, 4.243, 6.814], [4.625, 6.351, 7.703], [8.202, 0.136, 6.33], [4.425, 3.103, 7.6], [7.179, 9.641, 5.518], [0.771, 4.534, 8.413], [8.822, 2.155, 8.559], [4.677, 1.736, 8.438], [6.023, 4.03, 10.092], [8.435, 2.931, 7.192], [3.027, 1.552, 12.276], [6.67, 3.481, 15.103], [2.88, 5.906, 11.668], [5.285, 3.142, 14.379], [1.352, 7.004, 6.444], [7.817, 1.752, 6.208], [5.42, 7.312, 5.357], [9.778, 3.491, 6.492], [10.368, 9.618, 10.322], [3.579, 0.453, 6.001], [8.466, 3.3, 12.363], [2.006, 3.444, 6.382], [3.647, 8.538, 10.612], [9.753, 10.49, 5.85], [1.272, 7.04, 8.078], [0.584, 7.864, 12.633], [5.799, 8.831, 5.923], [9.202, 1.093, 18.581], [2.869, 7.014, 5.896], [4.179, 4.074, 15.067], [7.788, 0.97, 8.973], [6.238, 1.427, 8.762], [0.658, 9.84, 6.346], [8.499, 4.733, 10.134], [2.009, 0.063, 5.792], [10.393, 6.704, 10.198], [0.725, 9.852, 7.955], [7.978, 0.28, 10.429], [9.473, 0.327, 12.526], [3.978, 0.544, 7.579], [3.627, 3.347, 6.204], [9.944, 7.246, 11.681], [1.886, 0.676, 9.987], [5.976, 8.555, 7.516], [4.214, 4.76, 5.605], [7.401, 4.099, 7.715], [1.978, 5.63, 12.97], [2.3, 8.667, 9.739], [4.062, 10.038, 11.032], [8.355, 4.789, 11.763], [0.98, 5.955, 9.244], [7.907, 4.078, 15.966], [4.277, 5.187, 11.643], [1.186, 9.82, 9.474], [6.881, 5.358, 12.126], [4.566, 9.791, 5.44], [4.319, 6.324, 6.1], [4.061, 1.966, 9.907], [2.229, 5.658, 10.225], [6.449, 3.634, 22.978], [9.037, 1.881, 24.077], [3.786, 8.883, 24.069], [-0.279, 5.38, 20.191], [9.039, 8.88, 24.074], [7.89, 0.134, 24.502], [5.04, 5.382, 22.494], [2.318, 5.383, 22.689], [1.203, 3.634, 22.98], [4.86, 5.554, 20.418], [2.787, 4.234, 18.058], [10.031, 1.786, 20.287], [9.036, 5.379, 24.076], [5.08, 3.636, 24.453], [8.406, 5.832, 19.447], [9.247, 7.486, 17.0], [-0.17, 7.136, 24.443], [0.953, 8.956, 18.657], [8.884, 0.152, 20.795], [1.203, 7.134, 22.973], [6.212, 8.801, 18.789], [7.888, 3.634, 24.504], [6.22, 7.043, 20.929], [-0.171, 3.629, 24.45], [5.866, 5.28, 18.779], [1.119, 3.788, 20.667], [10.192, 8.967, 20.376], [7.532, -0.064, 19.194], [-0.096, 0.411, 16.504], [6.452, 7.129, 22.974], [4.735, 1.56, 14.503], [2.316, 1.886, 22.693], [3.651, -0.408, 20.156], [8.628, 1.459, 15.058], [3.758, 7.126, 20.091], [-0.209, 1.876, 22.494], [5.149, 1.956, 20.363], [7.57, 5.38, 22.683], [0.561, 5.827, 18.447], [5.037, 1.892, 22.493], [6.453, 0.134, 22.975], [2.316, 8.884, 22.681], [4.996, 8.643, 20.368], [5.079, 0.135, 24.442], [2.87, 5.081, 16.148], [2.173, 0.151, 19.1], [7.89, 7.126, 24.502], [9.062, 3.52, 20.094], [7.565, 1.885, 22.688], [2.639, 7.137, 24.5], [3.541, 1.846, 19.095], [3.786, 1.885, 24.079], [2.516, 0.253, 17.091], [1.2, 0.133, 22.975], [6.55, 1.959, 18.976], [2.639, 0.132, 24.5], [4.301, 9.227, 16.094], [-0.212, 8.885, 22.489], [5.08, 7.134, 24.446], [0.648, 7.384, 17.279], [7.41, 3.963, 18.927], [2.639, 3.637, 24.51], [3.788, 5.384, 24.079], [7.571, 7.146, 18.056], [5.039, 8.879, 22.486], [1.166, 1.989, 18.99], [6.158, 0.146, 20.805], [6.265, 3.67, 20.825], [-0.205, 5.379, 22.496], [0.964, 0.123, 20.782], [-0.17, 0.129, 24.448], [7.562, 8.881, 22.692], [0.394, 4.623, 14.245], [3.703, 3.743, 20.553], [3.07, 6.921, 17.214], [1.374, 0.022, 15.92], [3.324, 0.792, 13.812], [1.454, 3.838, 15.626], [3.787, 6.824, 14.773], [1.289, 8.826, 15.536], [8.228, 2.928, 17.12], [1.208, 6.35, 15.368], [9.465, 5.813, 12.4], [9.801, 2.102, 12.286], [8.625, 8.615, 19.252], [10.323, 2.216, 10.803], [8.655, 1.165, 16.648], [7.625, 5.197, 17.077], [0.507, 2.897, 13.201], [2.451, 3.282, 19.394], [2.117, 7.696, 13.96], [7.467, 0.053, 17.028], [8.713, 8.339, 11.614], [0.464, 7.154, 20.856], [1.893, 1.185, 14.664], [6.034, 7.223, 16.625], [3.231, 9.644, 13.663], [4.438, 7.652, 16.274], [9.092, 4.514, 14.985]]}, "run_times": ["melt and quench of 2 cells with the learned potential PET-MAD, 64 runs (171 atoms): 2,370 to 6,006 s each on 4 vCPUs (AMD EPYC, Intel Xeon).", "r²SCAN relaxation, 128 runs (171 atoms): 114 to 1,258 s each on 16 vCPUs (AMD EPYC, Intel Xeon).", "HSE06 single point, 3 runs (171 atoms): 1,173 to 1,382 s each on 16 vCPUs (Intel Xeon)."]}